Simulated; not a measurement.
{"formula": "Rh2ZnGa", "space_group": "P4/mmm", "property": "electric field gradients and quadrupole couplings", "method": {"name": "r²SCAN", "program": "dft", "known_error": "In our tests on 74 crystals, 83 quadrupole couplings of various elements lay typically 10% from the measured ones, and within 25% four times in five, though small ones can be far off."}, "notes": ["The gradients are for atoms at rest. Vzz is the tensor's principal value of largest size. A coupling is the size of eQVzz/h, for the isotope's tabulated quadrupole moment Q (Stone, IAEA, INDC(NDS)-0833, 2021)."], "caution": "Some of these results are doubtful; see the notes after them.", "structure": {"cell": {"a": 4.227, "c": 2.988}, "sites": [["Rh", "2e", 0, 0.5, 0.5], ["Zn", "1a", 0, 0, 0], ["Ga", "1c", 0.5, 0.5, 0]], "relaxed_in": "r²SCAN", "starting_structure": "a calculated one from the Open Quantum Materials Database"}, "values": {"sites": {"Rh": {"Vzz_1e21_V_per_m2": -2.45, "asymmetry": 0.92}, "Zn": {"Vzz_1e21_V_per_m2": -0.92, "asymmetry": 0.0, "isotope": "67Zn", "quadrupole_coupling_size_MHz": 2.71, "highest_NQR_line_MHz": 0.814}, "Ga": {"Vzz_1e21_V_per_m2": 1.34, "asymmetry": 0.0, "Vzz_axis": "along c", "isotope": "69Ga", "quadrupole_coupling_size_MHz": 5.53, "highest_NQR_line_MHz": 2.77}}}, "ground_state": {"method": "r²SCAN", "program": "dft", "energy_above_hull_meV_per_atom": 12, "magnetic_order": "none"}, "notes_on_the_results": {"notes": ["By Löwdin's projections, Ga's p orbital along the axis of Vzz holds 0.72 electrons, and the two across it 0.84 each on average. These counts move charge from anions to cations, so they compare only between sites with like neighbours, and to about 0.03 electron. In our tests an imbalance of under 0.2 electron followed the gradient poorly.", "At Rh and Zn, a coarser mesh of k-points may change the gradient by up to a quarter, or by 0.04 × 10²¹ V/m² where it is small.", "Where the asymmetry is near 1, Vzz's sign and axis say little.", "The remaining notes are on the crystal's structure and ground state.", "The crystal lies 12 meV per atom above another structure of this formula, one from the Materials Project in space group Fm-3m."]}, "run_times": {"this_property": ["r²SCAN single point with electric field gradients (4 atoms, 18,772 k-points): 11 s on 16 vCPUs (AMD EPYC).", "r²SCAN single point with electric field gradients (4 atoms, 7,200 k-points): 48 s on 4 vCPUs (Intel Xeon).", "r²SCAN single point (4 atoms, 3,872 k-points): 18 s on 4 vCPUs (AMD EPYC).", "Together these used 7.3 vCPU-minutes."]}}